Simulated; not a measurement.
{"material": "amorphous Tm₀.₉Ga₀.₁O₁.₅ on GaN", "family": "amorphous insulators on GaN and silicon carbide", "design": {"channel": "GaN", "host": "Tm", "guest": "Ga", "share": 0.1, "nitrogen": 0}, "what": "one cell of amorphous Tm₀.₉Ga₀.₁O₁.₅", "formula": "Ga4Tm36O60", "method": "Quenched from the melt with the learned potential PET-MAD, which also gave the vibrations, and relaxed with its cell in r²SCAN (our DFT code). The gap with vibrations is from one snapshot, so its difference from the gap at rest is noisy. A gap is at Γ. It passes over one filled level for every 20 anions, and up to as many empty ones that are spread over fewer than ten atoms. The optical permittivity is from r²SCAN in VASP.", "check_against_measurements": {"summary": "Barriers for holes were compared with 18 photoemission values from three groups, mostly of simple oxides on GaN. A change of insulator within one group's values was 0.63 eV off, against 1.03 eV for predicting no change, but among the metal oxides alone it was hardly better than predicting no change. Barriers for electrons failed the same check (1.6 eV off, no better than no change), and oxynitrides, the interface's own dipole and the other properties are unchecked.", "properties": {"barrier for holes": {"bar": "missed, with an error in a change of 0.63 eV, where 0.5 was allowed and predicting no change gives 1.03", "least_change_taken_as_resolved": "0.65 eV"}}, "failed": {"barrier for electrons": "an error in a change of 1.63 eV, against a bar of 0.50 and 1.60 for predicting no change"}}, "known_limit": "Against 12 measured cases on GaN and SiC, ten of this method's conduction edges were within about 0.8 eV, as often high as low. MgO's was about 3 eV too low, and that of an oxide of Al and Ti 1.5 eV too high. So a change in the barrier for electrons between insulators was no better than predicting none. Where our DFT code holds a lanthanide's 4f shell in the core, it uses pslibrary's PAW files with an added f projector. That projector was set by agreement with VASP, so a repeat in VASP isn't wholly independent.", "caveats": ["The learned potential treated Tm as Lu. DFT has Tm with its 4f shell in the core, so the edges leave out any 4f levels.", "By our own rule, a cell is partly crystallised if its cations' strongest Bragg peak is over half a perfect crystal's. Glassy ones have 0.15 to 0.4 of it, and some lie between.", "The hybrid's gaps of these glasses can miss those of real films by about 2 eV either way. Silica's is 9.9 eV against a measured 8.9 (Afanas'ev and Stesmans, 2000), and MgO's barriers on GaN are 2.3 eV for holes and 0.1 for electrons, against a measured 1.2 and 2.8 (Supardan and colleagues, 2019)."], "quench_ps": 14.1, "partly_crystallised": false, "density_g_cm3": 8.728, "optical_permittivity_zz": 3.68, "gap_ev": {"r2scan": 3.856, "hse06": 4.89, "dielectric_dependent_pbe0": 5.827, "dielectric_dependent_pbe0_with_vibrations": 5.754}, "cations": {"Ga": {"anions_around": 4.25, "median_bond_angstrom": 1.881}, "Tm": {"anions_around": 6.333, "median_bond_angstrom": 2.237}}, "largest_force_left_ev_angstrom": 0.027, "structure_from_learned_potential": {"lattice_angstrom": [[11.173, 0.0, 0.0], [0.0, 11.173, 0.0], [0.0, 0.0, 11.173]], "sites_fractional": [["Ga", 0.4348, 0.1423, 0.4674], ["O", 0.696, 0.7835, 0.2317], ["O", 0.7233, 0.7028, 0.4641], ["Tm", 0.5828, 0.634, 0.364], ["Tm", 0.0659, 0.045, 0.8619], ["Tm", 0.6049, 0.931, 0.6245], ["Tm", 0.99, 0.3639, 0.8513], ["Tm", 0.1475, 0.418, 0.2422], ["O", 0.879, 0.7175, 0.9394], ["O", 0.2942, 0.2013, 0.5425], ["O", 0.5694, 0.9106, 0.4375], ["Tm", 0.5282, 0.1395, 0.0514], ["O", 0.1798, 0.9651, 0.5644], ["Tm", 0.4691, 0.5112, 0.6393], ["O", 0.1832, 0.3804, 0.8685], ["Tm", 0.807, 0.3899, 0.1809], ["Tm", 0.4642, 0.3601, 0.2482], ["O", 0.4385, 0.1203, 0.8758], ["Tm", 0.3098, 0.673, 0.1785], ["Tm", 0.1572, 0.1089, 0.4494], ["O", 0.1701, 0.7992, 0.0934], ["O", 0.9271, 0.4727, 0.0158], ["Tm", 0.0382, 0.5804, 0.6771], ["O", 0.9462, 0.7128, 0.176], ["Tm", 0.0626, 0.836, 0.2659], ["Tm", 0.9673, 0.3696, 0.4702], ["O", 0.9293, 0.1891, 0.8359], ["O", 0.1064, 0.0143, 0.2893], ["Tm", 0.2468, 0.5895, 0.4594], ["Tm", 0.824, 0.8615, 0.8099], ["Ga", 0.8203, 0.5629, 0.9242], ["O", 0.9652, 0.459, 0.2806], ["Tm", 0.8516, 0.1195, 0.6464], ["O", 0.5835, 0.4632, 0.4759], ["Tm", 0.7969, 0.1234, 0.9683], ["Tm", 0.2927, 0.8981, 0.9894], ["O", 0.6237, 0.5429, 0.7368], ["Tm", 0.2291, 0.3343, 0.6647], ["O", 0.6116, 0.3289, 0.1366], ["O", 0.3714, 0.2382, 0.1375], ["Tm", 0.5724, 0.6822, 0.8672], ["O", 0.6645, 0.8119, 0.9744], ["O", 0.4569, 0.7526, 0.2688], ["O", 0.141, 0.6453, 0.8418], ["O", 0.9137, 0.7346, 0.686], ["Tm", 0.5734, 0.2148, 0.7443], ["Tm", 0.2758, 0.749, 0.709], ["O", 0.9642, 0.9739, 0.7204], ["O", 0.0383, 0.3759, 0.6617], ["O", 0.8733, 0.965, 0.2444], ["O", 0.8796, 0.2192, 0.1132], ["O", 0.2262, 0.9092, 0.8137], ["Tm", 0.3152, 0.038, 0.6893], ["O", 0.6491, 0.2571, 0.9189], ["O", 0.4125, 0.743, 0.0183], ["Tm", 0.7625, 0.6212, 0.6337], ["Tm", 0.8185, 0.8439, 0.0942], ["O", 0.4116, 0.9899, 0.1106], ["O", 0.9097, 0.9651, 0.9625], ["O", 0.1331, 0.2337, 0.2651], ["O", 0.3374, 0.5024, 0.2833], ["O", 0.8014, 0.2946, 0.3591], ["O", 0.9439, 0.7965, 0.4096], ["O", 0.1478, 0.4266, 0.4352], ["O", 0.2609, 0.521, 0.6429], ["O", 0.9055, 0.5408, 0.5207], ["Tm", 0.2888, 0.5325, 0.9077], ["O", 0.6676, 0.024, 0.0825], ["Tm", 0.5504, 0.8512, 0.1255], ["Ga", 0.6679, 0.3194, 0.4584], ["O", 0.4238, 0.4099, 0.9739], ["Tm", 0.7585, 0.8843, 0.3841], ["O", 0.4247, 0.3389, 0.7173], ["Tm", 0.2579, 0.0952, 0.1958], ["O", 0.404, 0.6363, 0.7911], ["O", 0.9787, 0.1665, 0.4834], ["O", 0.197, 0.1658, 0.776], ["Tm", 0.9413, 0.1371, 0.2724], ["O", 0.5308, 0.2427, 0.3837], ["O", 0.1963, 0.0803, 0.0128], ["Tm", 0.2972, 0.2366, 0.9319], ["O", 0.6669, 0.5401, 0.9787], ["O", 0.2183, 0.7402, 0.3356], ["O", 0.1411, 0.7118, 0.5776], ["O", 0.1936, 0.5415, 0.0842], ["Tm", 0.8683, 0.6237, 0.3421], ["O", 0.7119, 0.048, 0.7742], ["O", 0.7145, 0.5334, 0.2677], ["Ga", 0.586, 0.3979, 0.9833], ["O", 0.8784, 0.5089, 0.7799], ["O", 0.3449, 0.0415, 0.3699], ["Tm", 0.0469, 0.6547, 0.0205], ["O", 0.4222, 0.658, 0.5008], ["O", 0.4072, 0.8719, 0.6336], ["O", 0.4957, 0.0944, 0.6134], ["Tm", 0.0121, 0.8578, 0.5752], ["O", 0.6686, 0.7785, 0.7259], ["O", 0.7892, 0.9674, 0.5527], ["Tm", 0.3902, 0.8503, 0.43], ["O", 0.7111, 0.256, 0.6051]]}, "structure_after_r2scan": {"lattice_angstrom": [[10.999, 0.131, 0.285], [0.131, 11.289, 0.074], [0.285, 0.074, 11.226]], "sites_fractional": [["Ga", 0.4674, 0.099, 0.4533], ["O", 0.6893, 0.7897, 0.2343], ["O", 0.712, 0.7059, 0.465], ["Tm", 0.5809, 0.6416, 0.3544], ["Tm", 0.0605, 0.0407, 0.8595], ["Tm", 0.6079, 0.9311, 0.6295], ["Tm", 0.9784, 0.3584, 0.8436], ["Tm", 0.176, 0.4062, 0.24], ["O", 0.8839, 0.7149, 0.9431], ["O", 0.3033, 0.1847, 0.5401], ["O", 0.5576, 0.943, 0.4363], ["Tm", 0.5131, 0.159, 0.0587], ["O", 0.1931, 0.9507, 0.554], ["Tm", 0.4695, 0.5106, 0.6351], ["O", 0.1692, 0.3778, 0.8628], ["Tm", 0.8207, 0.3945, 0.1829], ["Tm", 0.4792, 0.3627, 0.2822], ["O", 0.436, 0.1181, 0.879], ["Tm", 0.3147, 0.6783, 0.1736], ["Tm", 0.1617, 0.106, 0.4532], ["O", 0.1714, 0.7977, 0.0888], ["O", 0.9228, 0.4718, 0.0154], ["Tm", 0.0424, 0.579, 0.6813], ["O", 0.948, 0.7124, 0.177], ["Tm", 0.061, 0.8399, 0.2597], ["Tm", 0.9787, 0.3686, 0.4666], ["O", 0.9204, 0.1843, 0.8332], ["O", 0.105, 0.0129, 0.2983], ["Tm", 0.2492, 0.5875, 0.4559], ["Tm", 0.8197, 0.8628, 0.8159], ["Ga", 0.818, 0.5676, 0.9285], ["O", 0.9853, 0.4636, 0.2788], ["Tm", 0.851, 0.1175, 0.6487], ["O", 0.5638, 0.4451, 0.4543], ["Tm", 0.7936, 0.1266, 0.9834], ["Tm", 0.2932, 0.9081, 0.9864], ["O", 0.62, 0.5482, 0.7282], ["Tm", 0.2313, 0.3298, 0.6467], ["O", 0.6119, 0.3425, 0.1417], ["O", 0.359, 0.257, 0.1787], ["Tm", 0.566, 0.6889, 0.8707], ["O", 0.6694, 0.8182, 0.9746], ["O", 0.4513, 0.7659, 0.2696], ["O", 0.1404, 0.6411, 0.8418], ["O", 0.9153, 0.7369, 0.6872], ["Tm", 0.5681, 0.2107, 0.7502], ["Tm", 0.2725, 0.7485, 0.7113], ["O", 0.9659, 0.9716, 0.718], ["O", 0.0361, 0.3758, 0.6577], ["O", 0.8754, 0.9627, 0.24], ["O", 0.8794, 0.2183, 0.1179], ["O", 0.2228, 0.9108, 0.8147], ["Tm", 0.317, 0.0362, 0.6811], ["O", 0.6484, 0.2565, 0.9225], ["O", 0.4223, 0.7603, 0.0169], ["Tm", 0.766, 0.6288, 0.6344], ["Tm", 0.8215, 0.8383, 0.0952], ["O", 0.4018, 0.0037, 0.1069], ["O", 0.9036, 0.9652, 0.9631], ["O", 0.1125, 0.2337, 0.2729], ["O", 0.3505, 0.5139, 0.2827], ["O", 0.8133, 0.2978, 0.3609], ["O", 0.9399, 0.7949, 0.4079], ["O", 0.1714, 0.4104, 0.4366], ["O", 0.259, 0.5195, 0.6417], ["O", 0.9145, 0.5427, 0.5195], ["Tm", 0.2879, 0.5152, 0.8966], ["O", 0.6521, 0.0383, 0.0904], ["Tm", 0.548, 0.8689, 0.125], ["Ga", 0.6709, 0.3088, 0.4607], ["O", 0.4204, 0.3839, 0.9661], ["Tm", 0.7561, 0.8869, 0.3817], ["O", 0.4165, 0.3402, 0.7181], ["Tm", 0.2503, 0.1022, 0.1972], ["O", 0.4009, 0.635, 0.7932], ["O", 0.9782, 0.1671, 0.4927], ["O", 0.1918, 0.1642, 0.7683], ["Tm", 0.9368, 0.1377, 0.2808], ["O", 0.5561, 0.2168, 0.3828], ["O", 0.1874, 0.0864, 0.0122], ["Tm", 0.2839, 0.2305, 0.9155], ["O", 0.656, 0.5445, 0.974], ["O", 0.2135, 0.7399, 0.3338], ["O", 0.144, 0.7119, 0.5778], ["O", 0.2072, 0.5393, 0.0808], ["Tm", 0.8767, 0.6224, 0.3439], ["O", 0.7036, 0.0415, 0.7688], ["O", 0.7254, 0.5385, 0.2695], ["Ga", 0.5839, 0.399, 0.9868], ["O", 0.8735, 0.5137, 0.7818], ["O", 0.3446, 0.0384, 0.3606], ["Tm", 0.0512, 0.645, 0.0233], ["O", 0.4199, 0.6591, 0.4987], ["O", 0.4122, 0.8677, 0.6352], ["O", 0.4999, 0.0934, 0.6197], ["Tm", 0.0102, 0.8564, 0.5693], ["O", 0.6696, 0.7806, 0.7318], ["O", 0.7935, 0.9677, 0.5469], ["Tm", 0.371, 0.8519, 0.4342], ["O", 0.7111, 0.2589, 0.6094]]}, "run_times": ["r²SCAN and HSE06 on the channel's crystal in our DFT code (4 atoms): 11 s on 16 vCPUs (Intel Xeon).", "melt, quench and vibrations of the glass with PET-MAD, 6 runs (100 atoms): 1,895 to 3,968 s each on 4 vCPUs (AMD EPYC).", "r²SCAN relaxation of the glass in our DFT code, 6 runs (100 atoms): 242 to 997 s each on 16 vCPUs (AMD EPYC, Intel Xeon).", "levels of the glass in our DFT code, once with HSE06 and twice with dielectric-dependent PBE0, 6 runs (100 atoms): 244 to 625 s each on 16 vCPUs (AMD EPYC, Intel Xeon).", "melt and quench of the insulator on the channel with PET-MAD, 10 runs (282 atoms): 1,004 to 2,566 s each on 16 vCPUs (AMD EPYC, Intel Xeon).", "r²SCAN relaxation of the stack in our DFT code, 10 runs (372 atoms): 448 to 1,087 s each on 16 vCPUs (AMD EPYC, Intel Xeon)."]}